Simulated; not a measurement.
{"formula": "CeO2", "space_group": "Fm-3m", "property": "a dopant's or impurity's charge states, levels and formation energy", "of": {"defect": "V on Ce's site"}, "series": ["Guests on Ce's site in CeO2 (Fm-3m)", "V on Ce's site in different crystals"], "results": {"r²SCAN": {"method": {"name": "r²SCAN supercell at one k-point, searched from several starting structures in PBEsol, corrected for its size, and set against HSE06's band edges, with the energies of the states that are stable or nearly so from a larger supercell of 117 atoms", "program": "VASP 6.6.1 for the supercells and the alignment of the band edges, and our DFT code for the host's permittivities, gap in HSE06 and competing phases, with our own scripts for the search, the relaxations and the size correction", "known_error": "As it's run here, against 45 measured levels of 3d metals on a site (19 in Si or Ge), this method was 0.21 eV off on average, or 17% of the gap (101% at worst), and mostly too high, where guessing mid-gap is 24% off. Any that it didn't find in the gap (8) count as at its edge. That missed our pass mark, since it often mistook the change from one guest to another. As it's run here, 30 levels of 3d metals were 0.19 eV from measured ones on average, or 22% of their mean depth, and mostly too high. Any that it didn't find in the gap (1) count as at its edge. The tests of the method as it's run here weren't blind: the calculation, and our rules for which values count, were refined after results on those cases had been seen, though nothing was fitted to them. With earlier builds and no larger supercell, a blind test passed our mark on 28 levels of Ti to Cu, nearly all in tetrahedral semiconductors, whose depths were 0.18 eV from measured ones on average (21% of the mean depth), though both in gaps of over 3.5 eV were 0.8 eV too high. Formation energies were checked only for 8 interstitial 3d metals in Si, and were 0.43 eV (16%) from measured ones on average, and mostly too low.", "formation_energies": "They are VASP's, all lowered by 0.27 eV, which is our DFT code's difference from it on single points at a charge of +1, each with its own elements. That is because VASP's PAW files here are lighter. At a charge of −1 the shifted energy still lies about 0.21 eV below our DFT code's."}, "values": {"host_band_gap_in_HSE06_eV": 3.63, "stable_charges": [2, 1, -1], "transition_levels": [{"charges": "+2/+1", "above_valence_band_eV": 0.58, "below_conduction_band_eV": 3.04}, {"charges": "+1/-1", "above_valence_band_eV": 2.87, "below_conduction_band_eV": 0.76}], "formation_energy_with_fermi_level_at_valence_band_top_eV": {"+2": -1.12, "+1": -0.53, "-1": 5.21}, "formation_energy_with_fermi_level_in_mid_gap_eV": 1.28, "growth_for_these_energies": {"favours_the_defect": "most", "chemical_potentials_from_elements_at_0_K_eV": {"V": -1.82, "Ce": -4.6}, "in_equilibrium_with": ["solid CeVO₄ from the Materials Project"]}, "unpaired_electrons": {"+2": 1, "+1": 0, "-1": 2}, "capture_of_a_carrier": {"charge_before": 2, "captures": "electron", "zero_phonon_line_eV": 3.04, "relaxation_energy_eV": 0.65, "mean_phonon_energy_meV": 49, "huang_rhys_factor": 13.2, "classical_barrier_to_nonradiative_capture_eV": 2.22, "emission_peak_if_radiative_eV": 2.4, "emission_width_at_300_K_eV": 0.49}}, "bader_charges": {"method": "Bader's partition of r²SCAN's density in our DFT code, on VASP's structures and spins, in units of e. They are usually much smaller than formal charges.", "by_the_cell's_charge": {"+2": {"guest": 2.32, "atom_that_it_replaces": 2.41, "nearest_neighbours": [{"element": "O", "count": 4, "mean_charge": -1.07, "in_the_perfect_crystal": -1.2}]}, "+1": {"guest": 2.32, "atom_that_it_replaces": 2.41, "nearest_neighbours": [{"element": "O", "count": 4, "mean_charge": -1.11, "in_the_perfect_crystal": -1.2}]}, "−1": {"guest": 1.96, "atom_that_it_replaces": 2.41, "nearest_neighbours": [{"element": "O", "count": 8, "mean_charge": -1.2, "in_the_perfect_crystal": -1.2}]}}}, "second_code": {"method": "Our DFT code repeated the stable states in r²SCAN as single points on VASP's structures and spins, with its own PAW files and its own energies of the elements. It then searched each for a lower electronic state, with the spin free and the atoms held. The structures, the band edges, any change in a larger supercell and any hydrogen-like estimate are taken from the first calculation, so those aren't checked.", "levels_above_valence_band": {"(+2/+1)": {"VASP_eV": 0.58, "dft_eV": 0.61, "difference_as_percent_of_the_gap": 0.6}, "(+1/−1)": {"VASP_eV": 2.87, "dft_eV": 2.98, "difference_as_percent_of_the_gap": 2.8}}, "formation_energy_from_the_elements_in_mid_gap": {"VASP_eV": 4.33, "dft_eV": 4.07, "difference_as_percent": -6.2}, "search_by_charge": {"+2": "It found no state more than 0.05 eV lower.", "+1": "It found no state more than 0.05 eV lower.", "−1": "It found no state more than 0.05 eV lower."}}, "g0w0": {"method": "Our DFT code ran G₀W₀ from r²SCAN, without spin–orbit coupling, on the host's own cell, with a k-mesh of 4×4×4, and on the defect's closed shells, with the supercell's 60 sites and one k-point. A closed shell's quasiparticle gives the level with the atoms held, and our own code corrects that for the cell's size, taking its charge as a point. VASP's energy of the relaxation that follows is added where an electron leaves, and subtracted where one arrives. A level that takes several electrons at once is the mean of its steps. These levels weren't converged in the cell's size or checked against measurements, and a d or f level can depend strongly on the functional from which G₀W₀ starts.", "host's_gap_eV": 3.35, "levels": {"(+2/+1)": {"r²SCAN's_level_as_percent_of_HSE06's_gap": 16, "as_percent_of_its_gap": 6, "steps": [{"from_charge": 1, "to_charge": 2, "G₀W₀'s_level_with_the_atoms_held_eV": -0.15, "change_in_a_larger_supercell_eV": -0.02}]}}}}, "HSE06": {"method": {"name": "HSE06 supercell at one k-point, with the atoms relaxed from where r²SCAN left them after a search in PBEsol, and corrected for its size, with r²SCAN's changes of energy in a larger supercell of 117 atoms", "program": "Our DFT code, after the semilocal runs in VASP 6.6.1, with our own scripts for the search, the relaxations and the size correction", "known_error": "As it's run here, against 45 measured levels of 3d metals on a site (19 in Si or Ge), this method was 0.18 eV off on average, or 16% of the gap (101% at worst), where guessing mid-gap is 24% off. Any that it didn't find in the gap (7) count as at its edge. That missed our pass mark, since it often mistook the change from one guest to another. As it's run here, 30 levels of 3d metals were 0.18 eV from measured ones on average, or 21% of their mean depth. Any that it didn't find in the gap (5) count as at its edge. The tests of the method as it's run here weren't blind: the calculation, and our rules for which values count, were refined after results on those cases had been seen, though nothing was fitted to them."}, "values": {"host_band_gap_eV": 3.63, "stable_charges": [2, 1, -1], "further_charges_may_be_stable": true, "transition_levels": [{"charges": "+2/+1", "above_valence_band_eV": 0.61, "below_conduction_band_eV": 3.02}, {"charges": "+1/-1", "above_valence_band_eV": 2.96, "below_conduction_band_eV": 0.67}]}}, "DD-RSH-CAM": {"method": {"name": "DD-RSH-CAM supercell at one k-point, with the atoms relaxed from where r²SCAN left them after a search in PBEsol, and corrected for its size, with r²SCAN's changes of energy in a larger supercell of 117 atoms", "program": "Our DFT code, after the semilocal runs in VASP 6.6.1, with our own scripts for the search, the relaxations and the size correction", "known_error": "As it's run here, against 42 measured levels of 3d metals on a site (19 in Si or Ge), this method was 0.23 eV off on average, or 19% of the gap (89% at worst), where guessing mid-gap is 24% off. Any that it didn't find in the gap (7) count as at its edge. That missed our pass mark, since it often mistook the change from one guest to another. It gave no value for 3 more. As it's run here, 27 levels of 3d metals were 0.44 eV from measured ones on average, or 51% of their mean depth. We count that as a miss. Any that it didn't find in the gap (7) count as at its edge. It gave no value for 3 more, which may be the harder ones. The tests of the method as it's run here weren't blind: the calculation, and our rules for which values count, were refined after results on those cases had been seen, though nothing was fitted to them."}, "values": {"host_band_gap_eV": 5.13, "stable_charges": [2, 1, -1], "transition_levels": [{"charges": "+2/+1", "above_valence_band_eV": 1.09, "below_conduction_band_eV": 4.05}, {"charges": "+1/-1", "above_valence_band_eV": 3.06, "below_conduction_band_eV": 2.07}]}}}, "formation_energy_from_the_elements_in_mid_gap": {"about": "The guest comes from its element at 0 K, and any atom that it replaces returns to its own, so no compound limits their chemical potentials. The Fermi level is in the middle of HSE06's gap, and each method has its own lowest charge there. The elements have r²SCAN's structures and magnetic orders in each method, but for weak moments and moves worth under 0.05 eV, and any change that r²SCAN found in a larger supercell is added in each. Unless it's noted otherwise, the r²SCAN and rev-vdW-DF2 values are VASP's, shifted by our DFT code's difference from it on single points in r²SCAN. The HSE06 value comes from the same code and supercells as its levels, with no dispersion forces. The rev-vdW-DF2 value comes from single points in VASP on r²SCAN's structures and spins, at each charge within 0.5 eV of the lowest in r²SCAN. HSE06's and rev-vdW-DF2's formation energies haven't been checked against measurements. HSE06's value rests on elemental Ce and V, and a hybrid is poorly suited to a metal with partly filled d bands. The shift of VASP's values is 0.27 eV downwards.", "r²SCAN": {"program": "VASP, shifted towards our DFT code", "charge": 1, "energy_eV": 4.07}, "HSE06": {"program": "our DFT code", "charge": 1, "energy_eV": 4.05, "by_charge_with_fermi_level_at_valence_band_top_eV": {"+2": 1.63, "+1": 2.24, "−1": 8.16}}, "rev-vdW-DF2": {"program": "VASP, shifted towards our DFT code", "charge": 1, "energy_eV": 4.13}, "agreement": {"on_the_sign": "they agree", "spread_eV": 0.08, "spread_as_percent_of_the_mean_size": 2}}, "explaining_quantities": {"about": "These are for the first supercell, and the charges that came out stable, except those whose energy is only an estimate. Each functional relaxes from the last one's structure, and stops once it's predicted to gain under 8 meV more (16 in r²SCAN, after its first step), so distances may be a few hundredths of an Å off its own minimum, or still the last one's. One k-point can split bonds that should be equal, by as much as 6% for a soft centre in a narrow gap, and so a splitting of that size doesn't show a real distortion. A guest's move off its site may be false too. Orbitals are Kohn–Sham ones at the supercell's one k-point, which misses the band edges, and count from that functional's own valence-band top with no correction for the cell's charge, so they aren't transition levels. The nearest atoms needn't all be bonded.", "host_band_edges_on_r²SCAN's_structure_with_the_mean_potentials_aligned": {"r²SCAN": {"valence_band_top_eV": 0.0, "conduction_band_bottom_eV": 2.16}, "HSE06": {"valence_band_top_eV": -0.56, "conduction_band_bottom_eV": 3.07}}, "host_static_permittivity_in_r²SCAN_principal_values": [28.2, 28.2, 28.2], "r²SCAN": {"moments_and_shares": "within VASP's atomic spheres", "nearest_atoms_of_the_replaced_atom_Å": {"O": [2.35, 2.35, 2.35, 2.35, 2.35, 2.35, 2.35, 2.35]}, "by_charge": {"+2": {"nearest_atoms_Å": {"O": [1.76, 1.77, 1.77, 1.77, 2.61, 2.71, 2.73, 2.73]}, "guest_off_its_site_Å": 0.04, "largest_move_of_a_host_atom_Å": 0.61, "the_cell's_moment_μB": 1, "moment_on_the_guest_μB": -0.05, "highest_filled_orbital": {"eV": -0.02, "percent_on_the_guest": 0}, "lowest_empty_orbital": {"eV": 0.62, "percent_on_the_guest": 0}}, "+1": {"nearest_atoms_Å": {"O": [1.76, 1.77, 1.77, 1.77, 2.74, 2.75, 2.75, 2.76]}, "guest_off_its_site_Å": 0.0, "largest_move_of_a_host_atom_Å": 0.59, "the_cell's_moment_μB": 0, "highest_filled_orbital": {"eV": -0.02, "percent_on_the_guest": 0}, "lowest_empty_orbital": {"eV": 2.21, "percent_on_the_guest": 0}}, "-1": {"nearest_atoms_Å": {"O": [2.08, 2.08, 2.09, 2.09, 2.48, 2.48, 2.51, 2.51]}, "guest_off_its_site_Å": 0.26, "largest_move_of_a_host_atom_Å": 0.14, "the_cell's_moment_μB": 2, "moment_on_the_guest_μB": 1.82, "highest_filled_orbital": {"eV": 1.46, "percent_on_the_guest": 81}, "lowest_empty_orbital": {"eV": 2.18, "percent_on_the_guest": 0}}}}, "HSE06": {"moments_and_shares": "Hirshfeld's and Voronoi's, in our DFT code", "nearest_atoms_of_the_replaced_atom_Å": {"O": [2.35, 2.35, 2.35, 2.35, 2.35, 2.35, 2.35, 2.35]}, "by_charge": {"+2": {"nearest_atoms_Å": {"O": [2.65, 2.8, 2.8, 2.81]}, "guest_off_its_site_Å": 0.02, "largest_move_of_a_host_atom_Å": 0.64, "the_cell's_moment_μB": 1, "moment_on_the_guest_μB": -0.03, "highest_filled_orbital": {"eV": -0.04, "percent_on_the_guest": 0}, "lowest_empty_orbital": {"eV": 1.92, "percent_on_the_guest": 0}}, "+1": {"nearest_atoms_Å": {"O": [2.83, 2.83, 2.83, 2.83]}, "guest_off_its_site_Å": 0.0, "largest_move_of_a_host_atom_Å": 0.62, "the_cell's_moment_μB": 0, "highest_filled_orbital": {"eV": -0.09, "percent_on_the_guest": 0}, "lowest_empty_orbital": {"eV": 3.74, "percent_on_the_guest": 0}}, "-1": {"nearest_atoms_Å": {"O": [2.09, 2.09, 2.09, 2.1, 2.53, 2.53, 2.57, 2.57]}, "guest_off_its_site_Å": 0.3, "largest_move_of_a_host_atom_Å": 0.11, "the_cell's_moment_μB": 2, "moment_on_the_guest_μB": 1.88, "highest_filled_orbital": {"eV": 0.68, "percent_on_the_guest": 60}, "lowest_empty_orbital": {"eV": 3.67, "percent_on_the_guest": 0}}}}, "DD-RSH-CAM": {"moments_and_shares": "Hirshfeld's and Voronoi's, in our DFT code", "nearest_atoms_of_the_replaced_atom_Å": {"O": [2.35, 2.35, 2.35, 2.35, 2.35, 2.35, 2.35, 2.35]}, "by_charge": {"+2": {"nearest_atoms_Å": {"O": [1.73, 2.71, 2.84, 2.85, 2.86]}, "guest_off_its_site_Å": 0.01, "largest_move_of_a_host_atom_Å": 0.64, "the_cell's_moment_μB": 1, "moment_on_the_guest_μB": -0.03, "highest_filled_orbital": {"eV": -0.1, "percent_on_the_guest": 0}, "lowest_empty_orbital": {"eV": 2.98, "percent_on_the_guest": 0}}, "+1": {"nearest_atoms_Å": {"O": [2.87, 2.87, 2.87, 2.87]}, "guest_off_its_site_Å": 0.0, "largest_move_of_a_host_atom_Å": 0.64, "the_cell's_moment_μB": 0, "highest_filled_orbital": {"eV": -0.12, "percent_on_the_guest": 0}, "lowest_empty_orbital": {"eV": 5.24, "percent_on_the_guest": 17}}, "-1": {"nearest_atoms_Å": {"O": [2.06, 2.06, 2.07, 2.07, 2.61, 2.62, 2.66, 2.67]}, "guest_off_its_site_Å": 0.38, "largest_move_of_a_host_atom_Å": 0.11, "the_cell's_moment_μB": 2, "moment_on_the_guest_μB": 1.89, "highest_filled_orbital": {"eV": 0.14, "percent_on_the_guest": 31}, "lowest_empty_orbital": {"eV": 5.13, "percent_on_the_guest": 3}}}}}, "structure": {"host": {"relaxed_in": "r²SCAN", "relaxed_by": "our DFT code", "cell": {"a": 5.438}, "sites": [["Ce", "4a", 0, 0, 0], ["O", "8c", 0.25, 0.25, 0.25]], "starting_structure": "a measured one from the Crystallography Open Database"}, "defect_in_r²SCAN": {"supercell_vectors_Å": [[-2.719, 5.438, 8.156], [8.156, 5.438, 2.719], [-8.156, 5.438, -2.719]], "the_16_nearest_atoms_from_the_guest_by_charge_Å": {"+2": [["O", -1.02, -1.0, 1.02], ["O", 1.05, 1.03, 0.98], ["O", 1.04, -0.98, -1.05], ["O", -0.98, 1.03, -1.05], ["O", 1.46, 1.54, -1.52], ["O", -1.53, 1.61, 1.54], ["O", -1.57, -1.58, -1.57], ["O", 1.6, -1.58, 1.54], ["Ce", 0.08, -2.71, 2.7], ["Ce", -0.07, -2.7, -2.72], ["Ce", -2.73, 0.1, 2.7], ["Ce", 2.73, -0.05, 2.72], ["Ce", -2.7, -0.04, -2.75], ["Ce", -2.7, 2.76, 0.05], ["Ce", -2.74, -2.73, -0.06], ["Ce", -0.06, 2.77, 2.73]], "+1": [["O", -1.02, -1.0, 1.03], ["O", 1.02, -1.0, -1.03], ["O", -1.03, 1.0, -1.02], ["O", 1.03, 1.01, 1.02], ["O", 1.56, 1.61, -1.59], ["O", 1.59, -1.61, 1.56], ["O", -1.56, 1.61, 1.59], ["O", -1.59, -1.61, -1.57], ["Ce", -0.06, -2.72, -2.7], ["Ce", 0.06, -2.73, 2.7], ["Ce", 2.7, 2.73, -0.07], ["Ce", -2.7, 2.73, 0.06], ["Ce", 2.72, -0.07, 2.73], ["Ce", -2.73, 0.07, 2.72], ["Ce", -2.72, -0.07, -2.73], ["Ce", 2.73, 0.07, -2.72]], "-1": [["O", -1.04, 1.28, 1.27], ["O", -1.04, -1.28, 1.27], ["O", -1.04, 1.28, -1.28], ["O", -1.04, -1.28, -1.28], ["O", 1.59, 1.34, 1.33], ["O", 1.6, -1.35, 1.33], ["O", 1.61, 1.35, -1.38], ["O", 1.61, -1.36, -1.38], ["Ce", -2.43, 0.0, 2.7], ["Ce", -2.44, 2.7, -0.01], ["Ce", -2.44, -2.7, -0.01], ["Ce", -2.46, 0.0, -2.69], ["Ce", 0.28, 2.68, 2.67], ["Ce", 0.28, -2.69, 2.67], ["Ce", 0.28, 2.68, -2.7], ["Ce", 0.28, -2.68, -2.7]]}}}, "notes": {"on all the methods": ["Charges from +2 to −1 were calculated, in a supercell of 60 atoms whose images lie 10.2 Å apart. There, at one mean-value k-point, away from Γ, VASP relaxed 60 defect structures with PBEsol, and then, with r²SCAN, the best at each charge that the defect held. A relaxation stops, often at its first step in the second functional, once it is predicted to gain under 4 meV more in the first or 8 meV in the second (16 after its first step), and that gain is counted. One that runs out of steps may have up to 50 meV left. The size correction (after Kumagai and Oba) uses a static permittivity of 28. Of the structures in PBEsol, 36 began from random distortions, at charges of +2, +1 and −1, and four of these came to no usable end. Where PBEsol left other forms near the best there, the lowest few were relaxed in r²SCAN too. Last, six in PBEsol began from the best structure of a nearby charge. That stage found no clearly lower state that is counted. Since the first supercell's size can decide between close structures, one more of them, at a charge of −1, was relaxed in r²SCAN in a larger one too. No clearly lower state came of that.", "Only the nearest neighbours are listed, so longer bonds may be left out.", "Every value leaves out spin–orbit coupling, which in r²SCAN narrows the host's gap by 0.07 eV (3%).", "The host was relaxed with its symmetry kept. On a coarser k-mesh that both codes took, VASP's gap with the supercell's PAW files differs from our DFT code's in HSE06 by −0.149 eV (−4.1%), and in DD-RSH-CAM by −0.248 eV (−4.8%). The conduction-band bottom is set by our DFT code's gap, so depths below it from VASP's cells would change by as much against VASP's own.", "DD-RSH-CAM's share of exact exchange comes from the electronic permittivity in r²SCAN, and wasn't made self-consistent. Fitted to the screening in the random-phase approximation on r²SCAN's bands, its inverse range is 1.46 Å⁻¹.", "The search can still miss a lower structure. In 91 settled defects of a random sample, twelve further random starting structures at each charge that they held lowered the least energy at some Fermi level by over 0.1 eV in 11, in r²SCAN's first supercell. The median of those falls was 0.4 eV (17% of the gap), and the largest 1.9 eV. Counting unstable charges too, 27 of 424 states fell by over 0.1 eV. This record's values include no such further random structures.", "To scale any error here, 0.1 eV is 2.8% of this crystal's gap in HSE06. The tests and other runs of ours that the methods' notes cite mostly used earlier builds of the programs."], "on r²SCAN": ["Aligned by the mean electrostatic potential, HSE06's valence-band top lies 0.56 eV below r²SCAN's, and its conduction-band bottom 0.91 eV above r²SCAN's, whose gap is 2.16 eV with the supercell's settings. Unless it is said below, a deep level stays put while those edges move, so its depth changes by that edge's shift.", "With r²SCAN, VASP also relaxed the states that are stable or nearly so in a larger supercell, of 117 atoms whose images lie 12.8 Å apart, and corrected them likewise. That changed their energies by +0.15 eV at +2, +0.13 eV at +1, +0.01 eV at 0 and 0.00 eV at −1. The results include those changes, while the structures and the relaxation that follows a capture are the first cell's. Any other charge takes the change of the nearest one that was repeated. Counting from the valence-band top, the first cell alone gave (+2/+1) at 0.60 eV; (+1/−1) at 2.93 eV. A still larger cell might move the formation energy by up to as much again, either way.", "The level (+1/−1) takes more than one electron at once (negative U), and there the charge 0 lies 0.38 eV higher with its electron self-trapped (and its self-interaction taken out).", "At a charge of +1, it has 4 O at 1.77 Å, where Ce had 8 O at 2.35 Å (of which 4 O are now 2.75 Å away). At a charge of +2, with one unpaired electron and 46% of the atoms' spin on one O, it has 4 O at 1.77 Å, where Ce had 8 O at 2.35 Å (of which 4 O are now 2.61 to 2.73 Å away). At a charge of −1, with two unpaired electrons and 84% of the atoms' spin on one V, it has 8 O at 2.08 to 2.51 Å, where Ce had 8 O at 2.35 Å, and lies 0.3 Å off the site.", "At a charge of +2 the defect can capture an electron from the conduction-band bottom, which frees 3.04 eV. The atoms then move, by 1.9 amu^½ Å in mass-weighted distance, and give 0.65 eV to phonons, so the emission peaks at 2.40 eV. Of that relaxation, 0.18 eV is the correction for the cell's size, mostly for the ions' polarisation beyond it. The motion and its forces are only those within the cell. By the forces that set off that motion, the phonons' mean energy is 49 meV, and so the Huang–Rhys factor is 13. That makes the band 0.42 eV wide at half its height in the cold, and 0.49 eV at 300 K. The two states' parabolas cross 2.2 eV up, which is the classical barrier to capture without light. Any error in HSE06's gap passes into these energies. Stiff modes rule the phonons' mean energy, so the Huang–Rhys factor is a lower bound. This isn't the light of a transition within V's own d or f shells, which wasn't calculated. The electron is taken from its band's edge, though by this method it first traps itself in this crystal, by 0.25 eV, which would lower the zero-phonon line by as much. In our tests of an earlier version of this method in GaN, emission peaks were 0.15 to 0.9 eV too low, or 4 to 26% of its gap.", "Where V has a partly filled d or f shell, its levels are less sure, since r²SCAN misplaces such a shell. Much of the conduction-band bottom lies on Ce, whose 4f levels r²SCAN misplaces, so the defect's levels are less sure than usual.", "With the Fermi level at the valence-band top, the formation energy is 2.72 eV at a charge of 0. By these runs that charge is never stable.", "O₂ is taken as no richer than at 1000 K and 1 bar, and all else is at 0 K. With the Fermi level less than 0.56 eV above the valence-band top its energy is below zero, so it would form until it had pushed the Fermi level back.", "HSE06 often makes so wide a gap too narrow, by a few tenths of an eV or, in the widest, by over 2 eV, so levels may lie further from one edge or both than is given, and one just inside the true gap may be missed. The edges' error also passes into the formation energies of charged states, and of those with a shallow or localised carrier.", "The chemical potentials rest on energies at 0 K in r²SCAN, by our DFT code, of the elements, the host and any competing phases, each relaxed within its symmetry and searched for lower magnetic states in small cells. Those phases were picked from lists of known and predicted crystals by earlier calculations and learned potentials' estimates, so one may have been missed. Unmeasured cells that seem to be only the host with a little of the guest weren't counted.", "The formation energy depends only on the difference between the two chemical potentials, and other pairs may give the same."], "on HSE06": ["Our DFT code then relaxed the perfect cell and five of the defect's structures in HSE06, on the same lattice. The perfect cell's atoms hardly moved. The valence-band top is the perfect cell's highest level, moved by HSE06's step from its k-point to the true top, and the gap of 3.6 eV is HSE06's by our DFT code.", "At each structure's end our DFT code searched for a lower electronic state, with the net spin free. The atoms were held in that search, so it can miss a state that is lower only once they have moved. For the states that count it found none more than 0.03 eV lower.", "With r²SCAN, VASP also relaxed the states that are stable or nearly so in a larger supercell, of 117 atoms whose images lie 12.8 Å apart, and corrected them likewise. That changed their energies by +0.15 eV at +2, +0.13 eV at +1, +0.01 eV at 0 and 0.00 eV at −1. HSE06 wasn't run in that cell, and its energies at those charges are given the same changes. Any other charge takes the change of the nearest one that was repeated.", "As the Fermi level rises through the gap, the defect's charge goes from +2 to +1, then −1. (+2/+1) lies 0.61 eV above the valence-band top and 3.02 eV below the conduction-band bottom. (+1/−1) lies 2.96 eV above the valence-band top and 0.67 eV below the conduction-band bottom. It takes more than one electron at once, but there the charge 0 lies 0.01 eV higher, so near that a negative U isn't shown.", "Counting from the valence-band top, the study from r²SCAN's energies, in the same gap, has (+2/+1) at 0.58 eV; (+1/−1) at 2.87 eV.", "At a charge of −1, with two unpaired electrons and 94% of the atoms' spin on one V, it has 6 O at 2.09 to 2.53 Å, where Ce had 8 O at 2.35 Å (of which 2 O are now 2.57 Å away), and lies 0.3 Å off the site.", "The defect's own relaxation in HSE06 gained 0.18 eV at +2, 0.16 eV at +1, 0.21 eV at 0 and 0.07 eV at −1.", "The following capture's numbers are only for information, and aren't settled, since one of its two states isn't counted as stable. At a charge of −1 the defect can capture a hole from the valence-band top, which frees 2.96 eV. Its luminescence isn't settled, since in one parabola the forces would account for under half of the relaxation within the cell (as where a bond forms or breaks, or more rarely where one k-point sets the two states' unlike orientations apart in energy), so these numbers are only for information. The atoms then move, by 8.8 amu^½ Å in mass-weighted distance, and give 1.94 eV to phonons, so the emission peaks at 1.02 eV. Of that relaxation, 0.22 eV is the correction for the cell's size, mostly for the ions' polarisation beyond it. The motion and its forces are only those within the cell. By the forces that set off that motion, the phonons' mean energy is 35 meV, and so the Huang–Rhys factor is 56. That makes the band 0.61 eV wide at half its height in the cold, and 0.80 eV at 300 K. The two states' parabolas cross 0.13 eV up, which is the classical barrier to capture without light. Any error in HSE06's gap passes into these energies. The two charges' structures weren't found in matching places and orientations, and copies that are alike in the crystal can differ in energy in this supercell at its one k-point. So the final state was relaxed again from its copy nearest the initial structure, and ended 0.16 eV lower. The relaxation above is to the state as first found, and is unsure by at least that difference, which is 8% of it. This capture is at the level (0/−1), 2.96 eV above the valence-band top and 0.67 eV below the conduction-band bottom. That isn't among the levels above, since the state at a charge of 0 misses being stable by 0.01 eV where it comes nearest. In that state, with one unpaired electron and 93% of the atoms' spin on one Ce, it has 4 O at 1.73 Å, where Ce had 8 O at 2.35 Å (of which 4 O are now 2.83 Å away).", "Where V has a partly filled d or f shell, its levels are less sure, since its starting structures and spins come from semilocal functionals, and a hybrid too can misplace such a shell. Much of the conduction-band bottom lies on Ce, whose 4f levels r²SCAN misplaces, so the defect's levels are less sure than usual.", "HSE06 often makes so wide a gap too narrow, by a few tenths of an eV or, in the widest, by over 2 eV, so levels may lie further from one edge or both than is given, and one just inside the true gap may be missed.", "The search can miss holes that are trapped on separate anions, and the hybrid was given a further start for them only where its notes say so, on one choice of atoms. So a state with several holes may lie lower than any here, by some tenths of an eV or more, which would move or add levels on the valence band's side."], "on DD-RSH-CAM": ["Our DFT code then relaxed the perfect cell and five of the defect's structures in DD-RSH-CAM, on the same lattice. The perfect cell's atoms hardly moved. The valence-band top is the perfect cell's highest level, moved by DD-RSH-CAM's step from its k-point to the true top, and the gap of 5.1 eV is DD-RSH-CAM's by our DFT code. DD-RSH-CAM's share of exact exchange falls from 100% at short range to 15% at long range, which is the inverse of the crystal's electronic permittivity, and is half way between at 0.3 Å. Where a band edge is made of f levels, DD-RSH-CAM's gap can be far too wide. In our tests of CeO₂ and ThO₂, whose f shells are empty, it is 5.0 and 7.3 eV, where HSE06 gives 3.6 and 6.1.", "At each structure's end our DFT code searched for a lower electronic state, with the net spin free. The atoms were held in that search, so it can miss a state that is lower only once they have moved. For the states that count it found none more than 0.03 eV lower.", "With r²SCAN, VASP also relaxed the states that are stable or nearly so in a larger supercell, of 117 atoms whose images lie 12.8 Å apart, and corrected them likewise. That changed their energies by +0.15 eV at +2, +0.13 eV at +1, +0.01 eV at 0 and 0.00 eV at −1. DD-RSH-CAM wasn't run in that cell, and its energies at those charges are given the same changes. Any other charge takes the change of the nearest one that was repeated.", "As the Fermi level rises through the gap, the defect's charge goes from +2 to +1, then −1. (+2/+1) lies 1.09 eV above the valence-band top and 4.05 eV below the conduction-band bottom. (+1/−1) lies 3.06 eV above the valence-band top and 2.07 eV below the conduction-band bottom. It takes more than one electron at once (negative U), and there the charge 0 lies 0.35 eV higher.", "Counting from the valence-band top, the study from r²SCAN's energies, in HSE06's gap of 3.6 eV, has (+2/+1) at 0.58 eV; (+1/−1) at 2.87 eV. That puts (+2/+1) 3.04 eV and (+1/−1) 0.76 eV below HSE06's conduction-band bottom.", "At a charge of −1, with two unpaired electrons and 94% of the atoms' spin on one V, it has 4 O at 2.06 Å, where Ce had 8 O at 2.35 Å (of which 4 O are now 2.61 to 2.67 Å away), and lies 0.4 Å off the site.", "The defect's own relaxation in DD-RSH-CAM gained 0.48 eV at +2, 0.44 eV at +1, 0.53 eV at 0 and 0.14 eV at −1.", "The following capture's numbers are only for information, and aren't settled, since one of its two states isn't counted as stable. At a charge of −1 the defect can capture a hole from the valence-band top, which frees 2.71 eV. Its luminescence isn't settled, since in one parabola the forces would account for under half of the relaxation within the cell (as where a bond forms or breaks, or more rarely where one k-point sets the two states' unlike orientations apart in energy), so these numbers are only for information. The atoms then move, by 9.4 amu^½ Å in mass-weighted distance, and give 1.92 eV to phonons, so the emission peaks at 0.79 eV. Of that relaxation, 0.24 eV is the correction for the cell's size, mostly for the ions' polarisation beyond it. The motion and its forces are only those within the cell. By the forces that set off that motion, the phonons' mean energy is 41 meV, and so the Huang–Rhys factor is 46. That makes the band 0.66 eV wide at half its height in the cold, and 0.81 eV at 300 K. The two states' parabolas cross 0.08 eV up, which is the classical barrier to capture without light. Any error in DD-RSH-CAM's gap passes into these energies. This capture is at the level (0/−1), 2.71 eV above the valence-band top and 2.43 eV below the conduction-band bottom. That isn't among the levels above, since the state at a charge of 0 misses being stable by 0.35 eV where it comes nearest.", "Where V has a partly filled d or f shell, its levels are less sure, since its starting structures and spins come from semilocal functionals, and a hybrid too can misplace such a shell. Much of the conduction-band bottom lies on Ce, whose 4f levels r²SCAN misplaces, so the defect's levels are less sure than usual.", "The search can miss holes that are trapped on separate anions, and the hybrid was given a further start for them only where its notes say so, on one choice of atoms. So a state with several holes may lie lower than any here, by some tenths of an eV or more, which would move or add levels on the valence band's side."]}, "run_times": ["HSE06 single point, with a search for lower states, in our DFT code, 2 runs (60 atoms): 368 to 2,531 s each on 8 vCPUs (AMD EPYC, Intel Xeon).", "HSE06 relaxation, with a search for lower states, in our DFT code, 7 runs (60 atoms): 157 to 10,281 s each on 8 vCPUs (AMD EPYC, Intel Xeon).", "HSE06 band edges of the host in our DFT code (3 atoms): 9 s on 16 vCPUs (AMD EPYC).", "DD-RSH-CAM single point, with a search for lower states, in our DFT code, 2 runs (60 atoms): 804 to 1,439 s each on 8 vCPUs (AMD EPYC).", "DD-RSH-CAM relaxation, with a search for lower states, in our DFT code, 8 runs (60 atoms): 226 to 11,529 s each on 8 vCPUs (AMD EPYC, Intel Xeon).", "DD-RSH-CAM band edges of the host in our DFT code (3 atoms): 10 s on 16 vCPUs (AMD EPYC).", "HSE06 single point of a reference in our DFT code, 2 runs (1 atoms): 21 to 25 s each on 8 vCPUs (AMD EPYC).", "r²SCAN single point, with a search for lower states, in our DFT code, 4 runs (60 atoms): 41 to 116 s each on 8 vCPUs (AMD EPYC, Intel Xeon).", "r²SCAN single point of a reference in our DFT code, 2 runs (1 atoms): 3 s each on 8 vCPUs (AMD EPYC).", "G₀W₀ of the host in our DFT code (3 atoms): 9 s on 16 vCPUs (AMD EPYC).", "G₀W₀ of a doped supercell in our DFT code (60 atoms): 110 s on 16 vCPUs (Intel Xeon)."]}